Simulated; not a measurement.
{"formula": "SrLa2SnC", "space_group": "P4/mmm", "property": "electric field gradients and quadrupole couplings", "method": {"name": "r²SCAN", "program": "dft", "known_error": "In our tests on 74 crystals, 83 quadrupole couplings of various elements lay typically 10% from the measured ones, and within 25% four times in five, though small ones can be far off."}, "notes": ["The gradients are for atoms at rest. Vzz is the tensor's principal value of largest size. A coupling is the size of eQVzz/h, for the isotope's tabulated quadrupole moment Q (Stone, IAEA, INDC(NDS)-0833, 2021).", "Spin–orbit coupling is left out, which can move the gradients at and beside Sn. In our tests it moved some heavy elements' by next to nothing, and Bi's in Bi₂Se₃ by over half."], "caution": "Some of these results are doubtful; see the notes after them.", "structure": {"cell": {"a": 5.209, "c": 5.345}, "sites": [["Sr", "1a", 0, 0, 0], ["La", "2e", 0, 0.5, 0.5], ["Sn", "1c", 0.5, 0.5, 0], ["C", "1b", 0, 0, 0.5]], "relaxed_in": "r²SCAN", "starting_structure": "a calculated one from the Alexandria database"}, "values": {"sites": {"Sr": {"Vzz_1e21_V_per_m2": -16.3, "asymmetry": 0.0, "isotope": "87Sr", "quadrupole_coupling_size_MHz": 120, "highest_NQR_line_MHz": 20.0}, "La": {"Vzz_1e21_V_per_m2": -35.2, "asymmetry": 0.1, "Vzz_axis": "at right angles to c (towards a neighbouring C)", "isotope": "139La", "quadrupole_coupling_size_MHz": 175, "highest_NQR_line_MHz": 37.5}, "Sn": {"Vzz_1e21_V_per_m2": 4.13, "asymmetry": 0.0}, "C": {"Vzz_1e21_V_per_m2": 0.56, "asymmetry": 0.0}}}, "ground_state": {"method": "r²SCAN", "program": "dft", "energy_above_hull_meV_per_atom": 80, "magnetic_order": "none"}, "notes_on_the_results": {"notes": ["Among the atoms of La, Vzz lies along 2 different directions.", "At Sr, Sn and C, a coarser mesh of k-points may change the gradient by up to a quarter, or by 0.04 × 10²¹ V/m² where it is small."]}, "run_times": {"this_property": ["r²SCAN single point with electric field gradients, 2 runs (5 atoms): 18 s (1,296 k-points) and 28 s (2,662 k-points) on 4 vCPUs (AMD EPYC)."]}}